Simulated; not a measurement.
{"title": "On LiF(100), one Li atom takes 2 N₂H₄", "sort": "ligand addition", "process": "A model of a step in thermal atomic layer etching. Materials and reagents are varied systematically, so this pair needn't be a known or workable etch.", "surface": "LiF(100). The reacting atom is one of the top Li atoms, chosen for its low coordination. It starts with 5 F as neighbours, of which no F is terminal.", "notation": "Each energy is that of its equation's right side less the left, so it's negative where energy is released. What isn't in square brackets is a gas.", "series": [{"series": "On fluorides and fluorinated surfaces, a metal atom takes 2 N₂H₄", "what_changes": "the surface", "here": "LiF(100)"}, {"series": "On LiF(100), one Li atom takes 2 of a neutral base", "what_changes": "the ligand", "here": "N₂H₄"}, {"series": "On LiF(100), one Li atom takes one N₂H₄ after another", "what_changes": "their number", "here": 2}], "method": {"slab": "The slab was cut from the crystal, at r²SCAN+rVV10's lattice, as a stoichiometric and nonpolar one whose ending the learned potential PET-MAD chose. Both its sides were relaxed in r²SCAN+rVV10 before its lowest atoms were held. For this record DFT relaxed all but the 60 held atoms of the slab's 150 (Li₇₅F₇₅), in a periodic cell of 11.58 by 11.58 Å at 118° (1.18 nm²) that is 27.5 Å high.", "dft": "Plane-wave PAW DFT in our DFT code, with a cutoff of 570 eV (around which the plane waves fade out), the Γ point alone, Gaussian smearing of 0.02 eV and a dipole correction. Each gas is one molecule in a box, at the same cutoff. Structures were converged on r²SCAN+rVV10's own forces, to 0.03 eV/Å unless a doubt says otherwise, by our optimiser, in which a learned potential only chooses the next point. Each energy is then a single point with a search for lower electronic states, magnetic ones included. The values in HSE06-D3(BJ), rev-vdW-DF2, RPBE and ωB97M-V are such single points on r²SCAN+rVV10's structures, and not those methods' own minima or saddles. RPBE has no dispersion term, so can put a state that dispersion binds, as it does a large adsorbed molecule, far too high.", "search": "Each changed surface was searched with the potential PET-MAD-S 1.6, learned from r²SCAN without spin, with D3(BJ) added, in 192 to 480 relaxations from random starts, short hot dynamics, ligands placed anew and hops of anions. Only forms in which every ligand is whole and bonded to the reacting atom, and no other metal atom has moved by over 1.6 Å, were counted. Those counts include a deeper search, from new starts and with more moves of anions, for the surface without its Li atom and 1 F. The vacancy was also searched without the limit on moves, which gained 0.1 eV at most. Molecules' shapes and spins were searched with the learned potential OrbMol-v2. DFT relaxed the lowest one or few of each, and its own lowest is given. A lower form may exist.", "crystal": "The bulk crystal is LiF in the space group Fm-3m, relaxed in r²SCAN+rVV10, with a 9×9×9 mesh of k-points."}, "known_errors": ["This sort of step hasn't been checked against measurements on surfaces.", "A search with twice the effort and another seed led DFT to a form of one of the changed surfaces over 0.1 eV lower in 11 of 46 repeated cases (by up to 1.33 eV). Those repeats were made without any deeper search. On halides, slabs with 1.5 to 2.1 times the atoms changed 12 cases' energies by 0.076 eV on average (2.1% of their mean size), and by at most 0.22. VASP, on the same structures and where it found the same total moments, changed 26 cases' energies by 0.035 eV on average (1.3% of their mean size), and by at most 0.18. A finer k-mesh changed 24 cases' energies by 0.007 eV on average (0.2% of their mean size), and by at most 0.08.", "With two or more ligands on the atom, one search alone can miss a far lower form. ", "Molecules and crystals passed our check of the changes between like cases, against measured or tabulated enthalpies, which include the vibrations that these energies lack. r²SCAN+rVV10's mean errors, with their shares of the enthalpies' mean size, were 0.17 eV (5%) for 19 sublimations of halides, 0.10 eV (9%) for 13 gaseous dimers and adducts, 0.31 eV (33%) for 9 gas reactions that each exchange two to four F for Cl (half of it from InF₃ alone) and 0.33 eV (35%) for 4 reactions that form gaseous acetylacetonates. In the first two groups its values mostly lie above the enthalpies. On r²SCAN+rVV10's structures the four shares were 4, 8, 50 and 52% in HSE06-D3(BJ); 11, 10, 39 and 46% in rev-vdW-DF2; 43, 42, 41 and 53% in RPBE; 4, 5, 35 and 24% in ωB97M-V.", "Energies are electronic ones, extrapolated to no smearing, with no zero-point, thermal or entropy terms and no spin–orbit coupling. They hold for this slab and coverage, and the slab's size wasn't varied for this case.", "These are differences between minima. No barrier was calculated, nor any decomposition of the ligands, and each gas is the one written molecule, though some would condense or form larger ones."], "values": [{"quantity": "energy for the atom to leave as its plain halide", "definition": "[the starting surface] → [the surface without its Li atom and 1 F] + LiF", "eV": {"r²SCAN+rVV10": 4.18, "HSE06-D3(BJ)": 4.22, "rev-vdW-DF2": 3.79, "RPBE": 3.25, "ωB97M-V": 4.07}, "agreement": "The 4 methods with dispersion agree on the sign, and span 0.43 eV, or 10% of r²SCAN+rVV10's value. RPBE, without dispersion, has the same sign as r²SCAN+rVV10."}, {"quantity": "energy of the whole removal from this site", "definition": "[the starting surface] + 2 N₂H₄ → [the surface without its Li atom and 1 F] + LiF(N₂H₄)₂", "eV": {"r²SCAN+rVV10": 2.18, "HSE06-D3(BJ)": 2.29, "rev-vdW-DF2": 1.94, "RPBE": 1.73, "ωB97M-V": 2.17}, "agreement": "The 4 methods with dispersion agree on the sign, and span 0.35 eV, or 16% of r²SCAN+rVV10's value. RPBE, without dispersion, has the same sign as r²SCAN+rVV10."}, {"quantity": "energy of the whole removal from the bulk crystal", "definition": "[one Li atom's share of the bulk crystal] + 2 N₂H₄ → LiF(N₂H₄)₂", "eV": {"r²SCAN+rVV10": 1.02, "HSE06-D3(BJ)": 1.19, "rev-vdW-DF2": 0.88, "RPBE": 0.82, "ωB97M-V": 1.03}, "agreement": "The 4 methods with dispersion agree on the sign, and span 0.31 eV, or 30% of r²SCAN+rVV10's value. RPBE, without dispersion, has the same sign as r²SCAN+rVV10."}], "notes": ["In 144 relaxations, from the site as it was prepared, the potential found no minimum for the Li atom with 2 N₂H₄ on it, or for a state on the way to it. Most often a ligand was no longer bonded to the reacting atom. So the values that need it aren't given."], "states": {"about": "All of these are r²SCAN+rVV10's, unless a key names another method. An atom's number is its place in the cell, and a bonded neighbour is any atom within about 1.3 times the sum of the covalent radii. A slab's gap and edges are those of the whole thin slab at its k-points, surface states and underside included, so they aren't the material's own. Where a molecule has no bound empty level, its LUMO is a state of its box. The dipole is the whole cell's, and is positive where its positive end is on top. Numbers differ from state to state. Positions are those of the reacting atom, its ligands and their bonded neighbours, or of the atoms around a vacancy, with the vacuum along +z.", "each": [{"state": "the starting surface", "formula": "Li₇₅F₇₅", "bonded_neighbours_Å": {"Li52": "F110 1.95, F129 1.99, F124 1.99, F122 1.99, F123 1.99"}, "bonds_that_tie_it_to_the_surface_Å": {"Li52": [1.95, 1.99, 1.99, 1.99, 1.99]}, "bader_charges_e": {"Li52": 0.92}, "gap_eV": {"r²SCAN+rVV10": 7.77, "HSE06-D3(BJ)": 8.75}, "band_edges_from_the_vacuum_eV": {"r²SCAN+rVV10": {"highest_filled": -8.18, "lowest_empty": -0.41}, "HSE06-D3(BJ)": {"highest_filled": -9.27, "lowest_empty": -0.53}}, "dipole_e_Å": -0.02, "positions_Å": "Li52 5.80 5.79 13.93; F110 5.79 5.79 11.98; F122 6.81 7.50 13.99; F123 4.77 4.09 13.99; F124 7.50 4.77 13.99; F129 4.09 6.81 13.99"}, {"state": "the surface with 1 N₂H₄ on its Li atom", "formula": "Li₇₅N₂H₄F₇₅", "other_starts_relaxed_by_dft_lie_higher_by_eV": [0.0, 0.04, 0.15], "bonded_neighbours_Å": {"Li52": "F122 1.99, F124 2.01, F129 2.03, F123 2.07, F110 2.12, N151 2.29"}, "bonds_that_tie_it_to_the_surface_Å": {"Li52": [1.99, 2.01, 2.03, 2.07, 2.12]}, "ligands'_bonds_to_metal_atoms_Å": ["N₂H₄: N151–Li52 2.29, N152–Li53 2.27"], "rise_from_its_starting_place_Å": 0.19, "bader_charges_e": {"Li52": 0.92, "N151": -0.72, "sum over the ligands": 0.01}, "gap_eV": {"r²SCAN+rVV10": 6.0, "HSE06-D3(BJ)": 6.65}, "dipole_e_Å": 0.51}, {"state": "N₂H₄", "formula": "N₂H₄", "other_starts_relaxed_by_dft_lie_higher_by_eV": [0.12], "bader_charges_e": {"N1": -0.69}}, {"state": "the surface without its Li atom and 1 F", "formula": "Li₇₄F₇₄", "other_starts_relaxed_by_dft_lie_higher_by_eV": [0.29, 0.37], "bonded_neighbours_Å": {"F109": "Li59 1.89, Li22 1.92, Li50 1.93, Li53 1.93, Li51 1.97", "F123": "Li46 1.85, Li73 1.90, Li52 1.90, Li51 1.93", "F121": "Li57 1.85, Li74 1.89, Li73 1.93, Li50 1.95", "F122": "Li61 1.85, Li55 1.89, Li52 1.93, Li53 1.96", "Li59": "F92 1.85, F109 1.89, F112 1.97, F111 1.97, F113 2.01", "Li57": "F130 1.83, F121 1.85, F111 1.93, F126 1.95", "Li61": "F129 1.83, F122 1.85, F112 1.93, F127 1.94", "Li60": "F132 1.81, F127 1.90, F126 1.90, F113 1.91"}, "gap_eV": {"r²SCAN+rVV10": 7.39, "HSE06-D3(BJ)": 8.46}, "dipole_e_Å": -0.04, "positions_Å": "Li57 5.30 8.70 13.92; Li59 4.14 6.78 11.80; Li60 2.19 7.95 13.91; Li61 3.00 4.86 13.92; F109 5.76 5.81 11.91; F121 6.83 7.66 14.01; F122 4.63 3.99 14.01; F123 7.63 4.69 14.00"}, {"state": "LiF(N₂H₄)₂", "formula": "LiN₄H₈F", "other_starts_relaxed_by_dft_lie_higher_by_eV": [0.02], "bonded_neighbours_Å": {"Li1": "F2 1.69, N3 2.04, N9 2.07, N10 2.54"}, "bader_charges_e": {"Li1": 0.9, "F2": -0.88, "N3": -0.79, "N9": -0.77}, "homo_lumo_gap_eV": {"r²SCAN+rVV10": 5.3, "HSE06-D3(BJ)": 5.87}, "positions_Å": "Li1 8.56 9.00 9.19; F2 9.67 8.64 7.98; N3 6.99 7.77 8.75; N4 7.69 6.69 8.08; H5 6.28 7.35 9.35; H6 6.51 8.38 8.09; H7 7.18 6.43 7.25; H8 8.58 7.11 7.79; N9 7.98 10.91 8.64; N10 7.81 10.48 7.26; H11 8.73 11.60 8.72; H12 7.12 11.37 8.92; H13 7.94 11.26 6.63; H14 8.58 9.81 7.12"}, {"state": "LiF", "formula": "LiF", "bonded_neighbours_Å": {"Li1": "F2 1.57"}, "bader_charges_e": {"Li1": 0.93, "F2": -0.93}}]}, "run_times": ["r²SCAN+rVV10 relaxation in our DFT code, with the learned potential PET-MAD choosing the steps, 11 runs (148 to 156 atoms): 31 to 326 s each on 16 vCPUs (AMD EPYC, Intel Xeon).", "r²SCAN+rVV10 single point in our DFT code, with a search for lower electronic states, 11 runs (148 to 156 atoms): 37 to 114 s each on 16 vCPUs (AMD EPYC, AMD EPYC 9755, Intel Xeon 6975P-C).", "search for low forms with the learned potential PET-MAD and D3(BJ), 6 runs (148 to 156 atoms): 1,076 to 4,570 s each on 16 vCPUs (AMD EPYC, Intel Xeon).", "search for low forms with the learned potential PET-MAD and D3(BJ) (150 atoms): 2,398 s on 32 vCPUs (AMD EPYC).", "rev-vdW-DF2 single point in our DFT code, with a search for lower electronic states, 4 runs (148 to 156 atoms): 28 to 95 s each on 16 vCPUs (AMD EPYC, AMD EPYC 9755).", "RPBE single point in our DFT code, with a search for lower electronic states, 4 runs (148 to 156 atoms): 17 to 47 s each on 16 vCPUs (AMD EPYC, AMD EPYC 9755).", "HSE06-D3(BJ) single point in our DFT code, with a search for lower electronic states, 3 runs (148 to 150 atoms): 11 to 21 s each on one H200.", "ωB97M-V single point in our DFT code, with a search for lower electronic states, 3 runs (148 to 150 atoms): 18 to 25 s each on one H200.", "HSE06-D3(BJ) single point in our DFT code, with a search for lower electronic states (156 atoms): 13 s on one H100.", "ωB97M-V single point in our DFT code, with a search for lower electronic states (156 atoms): 21 s on one H100.", "search for a molecule's low forms with the learned potential OrbMol-v2, 3 runs (2 to 14 atoms): 13 to 49 s each on 8 vCPUs (AMD EPYC).", "r²SCAN+rVV10 relaxation of a molecule in our DFT code, with the learned potential OrbMol-v2 choosing the steps, 5 runs (2 to 14 atoms): 14 to 67 s each on 16 vCPUs (AMD EPYC, Intel Xeon).", "r²SCAN+rVV10 single point of a molecule in our DFT code, with a search for lower electronic states, 5 runs (2 to 14 atoms): 27 to 200 s each on 8 vCPUs (AMD EPYC, Intel Xeon).", "rev-vdW-DF2 single point of a molecule in our DFT code, with a search for lower electronic states, 3 runs (2 to 14 atoms): 20 to 49 s each on 8 vCPUs (AMD EPYC, AMD EPYC 9755).", "RPBE single point of a molecule in our DFT code, with a search for lower electronic states, 3 runs (2 to 14 atoms): 9 to 24 s each on 8 vCPUs (AMD EPYC, AMD EPYC 9755).", "HSE06-D3(BJ) single point of a molecule in our DFT code, with a search for lower electronic states, 2 runs (2 to 6 atoms): 18 to 21 s each on 8 vCPUs (AMD EPYC).", "ωB97M-V single point of a molecule in our DFT code, with a search for lower electronic states, 2 runs (2 to 6 atoms): 49 to 74 s each on 8 vCPUs (AMD EPYC).", "HSE06-D3(BJ) single point of a molecule in our DFT code, with a search for lower electronic states (14 atoms): 11 s on one H100.", "ωB97M-V single point of a molecule in our DFT code, with a search for lower electronic states (14 atoms): 16 s on one H100.", "r²SCAN+rVV10 single point of the bulk crystal in our DFT code, with a search for lower electronic states (2 atoms): 3 s on 16 vCPUs (AMD EPYC).", "rev-vdW-DF2 single point of the bulk crystal in our DFT code, with a search for lower electronic states (2 atoms): 4 s on 16 vCPUs (AMD EPYC).", "RPBE single point of the bulk crystal in our DFT code, with a search for lower electronic states (2 atoms): 3 s on 16 vCPUs (AMD EPYC).", "HSE06-D3(BJ) single point of the bulk crystal in our DFT code, with a search for lower electronic states (2 atoms): 16 s on 16 vCPUs (AMD EPYC).", "ωB97M-V single point of the bulk crystal in our DFT code, with a search for lower electronic states (2 atoms): 17 s on one H200."]}